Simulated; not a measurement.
{"formula": "Sc3Mg2Ga4", "space_group": "C2/m", "property": "relaxed structure and formation energy", "method": {"name": "r²SCAN", "program": "dft", "known_error": "On alloys and other crystals with few anions or none in our tests, it missed measured formation enthalpies by 0.05 eV per atom and volumes by 1.5% on average. Its competing phases and elements may have used any of our builds. Put on one zero, their energies agreed within 0.13 meV per atom in nine of ten, but about one magnetic run in fifty ended in another state."}, "notes": ["The hull is built from a list of measured and predicted phases of these elements, in the same method. Most of those were relaxed by a learned potential and then loosely by DFT, which in a few left the potential's cell as it was.", "In our tests the cohesive energies of 22 transition metals missed by 0.4 eV per atom on average, and a compound carries its elements' errors in proportion.", "The states at the Fermi level are averaged over about 0.1 eV.", "A label such as Sc1 counts that element's sites, in the structure's order.", "The formation energy is relative to hcp Sc (ferromagnetic in r²SCAN, unlike the real metal; the moments lower that metal by about 40 meV per Sc atom), hcp Mg and α-Ga.", "Our list of phases has no other structure of this formula, so none was compared."], "structure": {"cell": {"a": 10.302, "b": 4.447, "c": 8.456, "beta": 118.5}, "sites": [["Sc", "2a", 0, 0, 0], ["Sc", "4i", 0.345, 0, 0.3244], ["Mg", "4i", 0.3678, 0, 0.7004], ["Ga", "4i", 0.0513, 0, 0.3883], ["Ga", "4i", 0.2801, 0, 0.9462]], "relaxed_in": "r²SCAN", "before_relaxation": {"source": "a calculated one from the Alexandria database", "space_group": "C2/m", "cell": {"a": 10.35, "b": 4.483, "c": 8.537, "beta": 119.1}, "sites": [["Sc", "2a", 0, 0, 0], ["Sc", "4i", 0.3447, 0, 0.3236], ["Mg", "4i", 0.3675, 0, 0.7], ["Ga", "4i", 0.0478, 0, 0.3846], ["Ga", "4i", 0.2826, 0, 0.9474]]}}, "values": {"formation_energy_eV_per_atom": -0.464, "energy_above_hull_meV_per_atom": 72, "cohesive_energy_eV_per_atom": 3.45, "band_gap_eV": 0.0, "states_at_fermi_level_per_eV_per_atom": 0.5, "unenhanced_sommerfeld_coefficient_mJ_per_K2_per_mol_of_atoms": 1.18, "density_g_per_cm3": 4.51, "volume_Å3_per_atom": 18.91, "magnetic_order": "none", "dimensions_of_bonding": 3, "is_polar": false, "nearest_neighbours_Å": {"Ga–Ga": 2.57, "Mg–Ga": 2.61, "Sc–Ga": 2.94}, "neighbours": {"Sc1": "8 Ga (4 at 3.05, 2 at 3.07 and 2 at 3.13 Å), 4 Mg at 3.15 Å and 2 Sc at 3.29 Å", "Sc2": "8 Ga at 2.94 to 3.32 Å, 4 Mg (3 at 3.06 and 1 at 3.07 Å) and 2 Sc at 3.16 and 3.29 Å", "Mg": "4 Ga (2 at 2.61, 1 at 2.63 and 1 at 3.06 Å) and 6 Sc (3 at 3.06, 1 at 3.07 and 2 at 3.15 Å)", "Ga1": "2 Ga at 2.57 and 3.23 Å, 3 Mg (2 at 2.61 and 1 at 3.06 Å) and 6 Sc at 2.94 to 3.32 Å", "Ga2": "3 Ga (2 at 2.59 and 1 at 3.23 Å), 1 Mg at 2.63 Å and 6 Sc at 2.94 to 3.13 Å"}, "shortest_distances_of_other_pairs_Å": {"Mg–Mg": 3.8}, "lowest_mixture_of_other_formulas": [{"formula": "Sc2MgGa2", "space_group": "P4/mbm", "share_of_atoms": 0.556, "formation_energy_eV_per_atom": -0.57, "structure_is_from": "the Materials Project"}, {"formula": "ScMgGa2", "space_group": "P4/mmm", "share_of_atoms": 0.444, "formation_energy_eV_per_atom": -0.492, "structure_is_from": "Alexandria"}], "energy_above_that_mixture_meV_per_atom": 72}, "notes_on_the_results": {"notes": ["DFT reaches this structure both by itself and after a learned potential has taken the relaxation's first steps. No distortion of lower symmetry was looked for, except any that an order of spins or orbitals brings, so the crystal may be unstable against one.", "No lower state came from starting with parallel or opposed spins."]}, "run_times": {"relaxation_and_ground_state": ["The learned potential PET-MAD, first guess at the structure, which DFT may not use (9 atoms): 11 s on 4 vCPUs (Intel Xeon).", "r²SCAN single point, 5 runs (9 atoms): from 6 s (192 k-points, light settings) to 22 s (72 k-points, spin-polarised) on 4 vCPUs (AMD EPYC), summing to 52 s.", "r²SCAN single point, 9 runs: from 5 s (9 atoms, 192 k-points, spin-polarised, light settings) to 24 s (18 atoms, 96 k-points, spin-polarised, light settings) on 16 vCPUs, summing to 97 s.", "r²SCAN relaxation, 2 runs (9 atoms): 7 s (100 k-points, 4 steps) and 12 s (240 k-points, 7 steps) on 16 vCPUs (AMD EPYC).", "r²SCAN single point with band energies (9 atoms, 288 k-points, bands at 377 k-points): 13 s on 16 vCPUs (AMD EPYC).", "Together these used 39 vCPU-minutes."]}}